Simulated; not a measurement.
{"title": "Cl₂ breaking the Si–Si dimer bond of (*O)(*Si)(*SiCl)SiCl, on Si(100)-(2×1), with one Cl on each dimer atom", "sort": "cleavage of a dimer bond", "process": "chemical etching, by neutral molecules or atoms in a vacuum, with no ions, light or solvent", "equation": "(*O)(*Si)(*SiCl)SiCl + Cl₂(g) → (*O)(*Si)SiCl₂ + *SiCl₂", "notation": "A star marks an atom that is bound to the rest of the solid, a dot a dangling bond, and (g) one molecule or atom in the gas.", "surface": "Si(100)-(2×1), with one Cl on each dimer atom. An O atom was put into one of the reacting atom's bonds to the solid.", "molecules": ["Cl₂, chlorine"], "series": [{"series": "A molecule breaks one of a surface atom's bonds (the proton's relay: none; the surface: Si(100)-(2×1), with one Cl on each dimer atom; the site: 1; the bond: to *SiCl (a dimer bond); the atom's end groups: Cl; the atom's bonds to the solid: 3; the O atoms in its back bonds: 1)", "what_changes": "the etchant", "here": "Cl₂"}, {"series": "A molecule breaks one of a surface atom's bonds (the etchant: Cl₂; the proton's relay: none; the surface: Si(100)-(2×1), with one Cl on each dimer atom; the site: 1; the atom's end groups: Cl; the atom's bonds to the solid: 3; the O atoms in its back bonds: 1; the kind of bond: one to the solid)", "what_changes": "the bond", "here": "to *SiCl (a dimer bond)"}, {"series": "A molecule breaks one of a surface atom's bonds (the etchant: Cl₂; the proton's relay: none; the surface: Si(100)-(2×1), with one Cl on each dimer atom; the site: 1; the bond: to *SiCl (a dimer bond); the atom's end groups: Cl; the atom's bonds to the solid: 3)", "what_changes": "the O atoms in its back bonds", "here": "1"}, {"series": "A molecule breaks one of a surface atom's bonds (the etchant: X₂; the proton's relay: none; the surface: Si(100)-(2×1), with one X on each dimer atom; the site: 1; the bond: to *SiX (a dimer bond); the atom's end groups: X; the atom's bonds to the solid: 3; the O atoms in its back bonds: 1)", "what_changes": "the halogen X", "here": "Cl"}], "method": {"slab": "The slab was cut from the bulk crystal, with 7 atomic layers and an H-capped back. The lowest 2 layers and their H are held. For this record DFT relaxed all but the 32 held atoms of the slab's 81 (Si₅₆H₁₆OCl₈), in a periodic cell of 10.87 by 10.87 Å at 90° (1.18 nm²) that is 27.5 Å high. The cell's sides and the held atoms' places were set beforehand, with our DFT code, another plane-wave PAW code.", "dft": "Plane-wave PAW DFT in VASP 6.6.1, with a cutoff of 500 eV, a 2×2 mesh of k-points shifted from Γ by 0.5 and 0.5 of a step, Gaussian smearing of 0.01 eV and a dipole correction. Each gas is one molecule in a box, at the same cutoff. The PAW datasets are VASP's Cl_h, H_GW, O_GW_new and Si, whose projectors are applied in real space on slabs. Structures were converged on r²SCAN+rVV10's own forces, to 0.03 eV/Å unless a doubt says otherwise, by our optimiser, in which a learned potential only chooses the next point. Each energy is then a single point from a fresh start, with its total moment held at a whole number. Where a closed shell on a slab had orbitals that polarise easily, or a narrow gap, a start with opposed moments was tried too, and a triplet if that won, if the gap was narrow or, in r²SCAN+rVV10, if one atom had filled and empty levels close together. A molecule with a small gap was tried at other total moments. Other methods began from r²SCAN+rVV10's moments, and on a slab kept an open shell's total. The lowest state is given, and that search can miss a lower one. The values in HSE06-D3(BJ), rev-vdW-DF2 and RPBE are such single points on r²SCAN+rVV10's structures, and not those methods' own minima or saddles. RPBE has no dispersion term, so can put a state that dispersion binds, as it does a large adsorbed molecule, far too high. Short launches in RPBE start each run, seed its spins, and print the charges of r²SCAN+rVV10's orbitals, which they then hold still. Their energies and forces, of which VASP can warn, aren't used. HSE06's exact exchange is on VASP's coarser grid (PRECFOCK = Fast), which by an estimate puts about 1% of such cases off by 0.02 to 0.05 eV, or over 10% of a small value.", "search": "Paths were searched with the potential PET-MAD (PET-MAD-S 1.6, learned from r²SCAN without spin), with D3(BJ) added. From 1 choice of reacting atoms it relaxed 80 poses with the bonds half made, tried to climb from 16 of them to saddles, and drove the bonds from 26 other starts, and found 0 paths. The lowest paths, if any, were then tried in DFT. Each saddle has a negative curvature in DFT, and was followed down on both sides. A lower path, or another reaction altogether, may exist. Any barrier between the gas and the path's start wasn't searched for in DFT. Beside those counts, a second search from 29 new starts, with another learned potential, offered DFT no further path. Paths that begin after some other reaction were refused. That was so for 18 of the first search's tries, so another reaction may come first. The lowest product was also sought by a second search, from new starts. Products with no other broken bond were also sought from every side of the bond. The searches for paths gave DFT none of this step. In a further try DFT started again from 1 saddle of earlier searches, with the product at any like bond now counting. Of 1 start, 1 gave the step's new bonds with no other change, and none took the etchant to another atom or bond. The path that is given came from that try.", "clusters": "A value “on a cluster” is the slab's in HSE06-D3(BJ), plus the named method's less HSE06-D3(BJ)'s on H10Cl4OSi6, which is cut from each structure around the reacting atoms, with H on its 10 cut bonds. A gas is its own cluster. Those runs are PySCF's, all-electron and scalar-relativistic (X2C), with density fitting and no counterpoise correction. The functionals are in x2c-TZVPPall with added diffuse functions, and the VV10 and rVV10 terms are evaluated on densities that were converged without them. Whatever the cluster leaves out, such as most of a molecule's binding by dispersion, stays the hybrid's. As a test of the cut, the change from r²SCAN+rVV10 to HSE06-D3(BJ) in the barrier differs by 0.01 eV between cluster and slab, or 2% of that value. In six steps of deposition, ωB97M-V's values on a cluster lay a mean 0.07 eV (6%) from its values on the whole slab in our DFT code, mostly binding more, and 0.19 eV (25%) for one adsorption.", "zero_point_terms": "They are harmonic, from the vibrations of 10 atoms at and around the reacting bonds, with all the others held. DFT's are from central differences of 0.03 Å, which soften the turning of an X–H, so that a free H₂'s or HF's reads up to about 200i cm⁻¹. "}, "known_errors": ["Where 17 saddles from the same search were set against experiments, mostly for small molecules on silicon and metals, r²SCAN+rVV10's energy from the gas was off by 0.38 eV on average (70% of their mean size), and too low in 16. Against seven measured activation energies of eliminations from silanes, halodisilanes and germanes in the gas, r²SCAN+rVV10 with zero-point terms was off by 0.18 eV on average (8%), and missed our mark on the changes between like reactions (0.28 eV off, or about 100% of their mean size). On those molecules ωB97M-V (7%) and CCSD(T) (5%) met our marks. The highest step of one atom's removal didn't predict the measured activation energies of eight whole etches of Si and SiO₂, and missed our mark. Three of those, all by halogens or their atoms, had a stage for which no path to a stable product was found, and the other five were off by 0.8 eV on average (about 80%). These checks, and any counts of repeated searches, are from calculations in our DFT code, another code. The quickest 26 of 28 steps that were searched afresh in both codes had the same sort of outcome, though in one a search found only a part of the path. Their r²SCAN+rVV10 barriers and other energies differed by a mean 0.018 eV (under 2%), and by at most 0.05 eV but for two reaction energies (0.13 and 0.28 eV), whose searches probably found different products. The other 2 weren't compared.", "In a random 44 steps with a whole barrier, a harder search from another seed moved that by a mean 0.04 eV (3%), and lowered no highest saddle by over 0.05 eV, but in two it found only a barrier 0.3 or 0.5 eV (5 or 48%) higher. Of eight with a partial or stray path, it lowered one by 1.05 eV (75% of those barriers' mean). Of 11 with no barrier, it gave a saddle in one. ", "Energies are electronic ones, extrapolated to no smearing, with no zero-point, thermal or entropy terms and no spin–orbit coupling. They hold for this slab and coverage, and the slab's size wasn't varied for this case."], "doubts": ["In this step both of the molecule's halves form new bonds. A step in which one atom is taken and the rest escapes as a radical wasn't searched, and may be easier."], "reacting_bonds": {"mechanism_searched": "The reacting Si atom gains Cl, and the Si atom from which it parts gains Cl.", "site_and_mechanism": "directly", "bonds_to_form": ["Si49–Cl82", "Si52–Cl83"], "bonds_to_break": ["Cl82–Cl83", "Si49–Si52"]}, "outcome": "One saddle was found on the path. At the saddle the atoms of one new bond are still 4.6 Å apart. The molecule's second half reaches its atom only as the structure relaxes, on a stretch where no other spin state was tried. It may well land elsewhere, or escape.", "values": [{"quantity": "barrier", "definition": "The energy of the saddle less that of the path's start.", "eV": {"r²SCAN+rVV10": 0.58, "HSE06-D3(BJ)": 0.77, "rev-vdW-DF2": 0.46, "RPBE": 1.06, "ωB97M-V on a cluster": 1.02}, "agreement": "The slab's 3 methods with dispersion span 0.31 eV, or 53% of r²SCAN+rVV10's value.", "zero_point_term_to_add_eV": {"r²SCAN+rVV10": -0.02}}, {"quantity": "saddle's energy from the gas", "definition": "The energy of the saddle less that of the reactants apart. It's negative where the saddle lies below the gas's level.", "eV": {"r²SCAN+rVV10": 0.37, "HSE06-D3(BJ)": 0.56, "rev-vdW-DF2": 0.25, "RPBE": 1.18, "ωB97M-V on a cluster": 0.83}, "agreement": "The slab's 3 methods with dispersion agree on the sign, and span 0.31 eV, or 84% of r²SCAN+rVV10's value. RPBE, without dispersion, has the same sign as r²SCAN+rVV10.", "zero_point_term_to_add_eV": {"r²SCAN+rVV10": 0.0}}, {"quantity": "reverse barrier", "definition": "The energy of the saddle less that of the path's end.", "eV": {"r²SCAN+rVV10": 2.74, "HSE06-D3(BJ)": 2.84, "rev-vdW-DF2": 2.45, "RPBE": 1.96, "ωB97M-V on a cluster": 3.3}, "agreement": "The slab's 3 methods with dispersion span 0.39 eV, or 14% of r²SCAN+rVV10's value.", "zero_point_term_to_add_eV": {"r²SCAN+rVV10": -0.05}}, {"quantity": "largest rise", "definition": "Each method's own largest rise from one state to a later one, between the reactants and the products, among the states that it calculated. In r²SCAN+rVV10 it's from the path's start to the saddle.", "eV": {"r²SCAN+rVV10": 0.58, "HSE06-D3(BJ)": 0.77, "rev-vdW-DF2": 0.46, "RPBE": 1.18, "ωB97M-V on a cluster": 1.02}, "agreement": "The slab's 3 methods with dispersion span 0.31 eV, or 53% of r²SCAN+rVV10's value.", "zero_point_term_to_add_eV": {"r²SCAN+rVV10": -0.02}}, {"quantity": "adsorption energy", "definition": "The energy of the path's start less that of the reactants apart. It's negative where the gas binds, before it reacts. Only places near the reacting sites were searched.", "eV": {"r²SCAN+rVV10": -0.21, "HSE06-D3(BJ)": -0.21, "rev-vdW-DF2": -0.21, "RPBE": 0.11, "ωB97M-V on a cluster": -0.19}, "agreement": "The slab's 3 methods with dispersion agree on the sign, and span 0.00 eV, or 0% of r²SCAN+rVV10's value. RPBE, without dispersion, has the opposite sign to r²SCAN+rVV10.", "zero_point_term_to_add_eV": {"r²SCAN+rVV10": 0.01}}, {"quantity": "reaction energy", "definition": "The energy of the path's end less that of the reactants apart. It's negative where the step releases energy. The product is the minimum in which this path ends, and may not be the lowest.", "eV": {"r²SCAN+rVV10": -2.37, "HSE06-D3(BJ)": -2.28, "rev-vdW-DF2": -2.2, "RPBE": -0.78, "ωB97M-V on a cluster": -2.47}, "agreement": "The slab's 3 methods with dispersion agree on the sign, and span 0.17 eV, or 7% of r²SCAN+rVV10's value. RPBE, without dispersion, has the same sign as r²SCAN+rVV10.", "zero_point_term_to_add_eV": {"r²SCAN+rVV10": 0.05}}], "rate_constants": {"about": "log₁₀ of rates in s⁻¹ over one saddle at one site, by harmonic transition-state theory. Each takes its method's energies, and r²SCAN+rVV10's quantum vibrations of the atoms that the zero-point terms cover, with those under 50 cm⁻¹ raised to that. The spread is that of the methods with dispersion. It isn't the whole error, since tunnelling, other paths, anharmonic motion and the other atoms' entropy are left out. None is given where a barrier is too low for the theory, or from a molecule that the method binds by under 3kT. They haven't been checked against measurements, and aren't rates of growth or etching.", "tables": [{"of": "From the gas over the saddle. It's for a free site and an ideal gas at 1 Torr, and holds while adsorbed molecules mostly desorb again. None is given where they would mostly fill the site.", "rates": [{"celsius": 25, "log10_per_second": {"r²SCAN+rVV10": -4.4, "HSE06-D3(BJ)": -7.7, "rev-vdW-DF2": -2.5, "RPBE": -18.1, "ωB97M-V on a cluster": -12.3}, "spread_in_decades": 9.8}, {"celsius": 250, "log10_per_second": {"r²SCAN+rVV10": -1.5, "HSE06-D3(BJ)": -3.4, "rev-vdW-DF2": -0.4, "RPBE": -9.3, "ωB97M-V on a cluster": -5.9}, "spread_in_decades": 5.5}, {"celsius": 600, "log10_per_second": {"r²SCAN+rVV10": 0.2, "HSE06-D3(BJ)": -0.9, "rev-vdW-DF2": 0.9, "RPBE": -4.4, "ωB97M-V on a cluster": -2.4}, "spread_in_decades": 3.3}]}, {"of": "From the path's start over the saddle. The molecule can desorb instead, so this doesn't rank gases by how readily they react.", "rates": [{"celsius": 25, "log10_per_second": {"r²SCAN+rVV10": 2.3, "HSE06-D3(BJ)": -1.0, "rev-vdW-DF2": 4.3, "RPBE": null, "ωB97M-V on a cluster": -5.1}, "spread_in_decades": 9.4}, {"celsius": 250, "log10_per_second": {"r²SCAN+rVV10": 6.4, "HSE06-D3(BJ)": 4.5, "rev-vdW-DF2": 7.6, "RPBE": null, "ωB97M-V on a cluster": 2.2}, "spread_in_decades": 5.4}]}, {"of": "Backwards from the path's end over the saddle.", "rates": [{"celsius": 25, "log10_per_second": {"r²SCAN+rVV10": -32.3, "HSE06-D3(BJ)": -34.0, "rev-vdW-DF2": -27.4, "RPBE": -19.1, "ωB97M-V on a cluster": -41.8}, "spread_in_decades": 14.4}, {"celsius": 250, "log10_per_second": {"r²SCAN+rVV10": -12.5, "HSE06-D3(BJ)": -13.5, "rev-vdW-DF2": -9.7, "RPBE": -5.0, "ωB97M-V on a cluster": -17.9}, "spread_in_decades": 8.2}, {"celsius": 600, "log10_per_second": {"r²SCAN+rVV10": -2.0, "HSE06-D3(BJ)": -2.5, "rev-vdW-DF2": -0.3, "RPBE": 2.5, "ωB97M-V on a cluster": -5.2}, "spread_in_decades": 4.9}]}]}, "notes": ["A separate search over sites and conformers found no product of this equation alone that lies more than 0.05 eV below this path's."], "states": {"about": "All of these are r²SCAN+rVV10's, unless a key names another method. An atom's number is its place in the cell, and a bonded neighbour is any atom within about 1.3 times the sum of the covalent radii, which at a saddle can be a mere contact. Energies count from the surface before the step, with any arriving gas far away. An imaginary wavenumber is from DFT's curvature along a direction that the optimiser's model gave, so its size is roughly a lower limit. A slab's gap and edges are those of the whole thin slab at its k-points, surface states and underside included, so they aren't the material's own. Those points omit Γ, so they can overstate even the slab's gap, and serve only to compare states. Where a molecule has no bound empty level, its LUMO is a state of its box. The dipole is the whole cell's, and is positive where its positive end is on top. Bader's charges are left out where their basins were doubtful, and on a slab with covalent bonds between like atoms, where their signs can mislead. Hirshfeld's are on another scale, and are usually several times smaller. ", "in_order": [{"state": "the surface before the step", "is": "a minimum", "lengths_Å": {"Si49–Si52": 2.41}, "bonded_neighbours_Å": {"Si49": "O81 1.63, Cl73 2.04, Si41 2.35, Si52 2.41", "Si52": "Cl76 2.06, Si44 2.35, Si43 2.36, Si49 2.41"}, "hirshfeld_charges_e": {"Si49": 0.24, "Si52": 0.09}, "gap_eV": {"r²SCAN+rVV10": 1.71, "HSE06-D3(BJ)": 2.16}, "band_edges_from_the_vacuum_eV": {"r²SCAN+rVV10": {"highest_filled": -6.27, "lowest_empty": -4.56}, "HSE06-D3(BJ)": {"highest_filled": -6.61, "lowest_empty": -4.45}}, "dipole_e_Å": -0.66}, {"state": "the arriving gas", "is": "a molecule of Cl₂", "lengths_Å": {"Cl82–Cl83": 1.99}, "bonded_neighbours_Å": {"Cl82": "Cl83 1.99", "Cl83": "Cl82 1.99"}, "hirshfeld_charges_e": {"Cl82": 0.0, "Cl83": 0.0}, "homo_lumo_gap_eV": {"r²SCAN+rVV10": 3.5, "HSE06-D3(BJ)": 4.8}}, {"state": "the path's start", "is": "a minimum", "energy_eV": -0.21, "lengths_Å": {"Si49–Cl82": 6.15, "Si52–Cl83": 4.62, "Cl82–Cl83": 2.0, "Si49–Si52": 2.41}, "bonded_neighbours_Å": {"Si49": "O81 1.63, Cl73 2.05, Si41 2.35, Si52 2.41", "Si52": "Cl76 2.06, Si44 2.35, Si43 2.36, Si49 2.41", "Cl82": "Cl83 2.00", "Cl83": "Cl82 2.00"}, "hirshfeld_charges_e": {"Si49": 0.24, "Si52": 0.09, "Cl82": -0.01, "Cl83": -0.01}, "gap_eV": {"r²SCAN+rVV10": 1.71, "HSE06-D3(BJ)": 2.16}, "dipole_e_Å": -0.71}, {"state": "the saddle", "is": "a saddle", "energy_eV": 0.37, "lengths_Å": {"Si49–Cl82": 4.58, "Si52–Cl83": 2.64, "Cl82–Cl83": 2.14, "Si49–Si52": 2.64}, "angles_deg": {"Cl83–Cl82–Si49": 21, "Si52–Si49–Cl82": 76, "Cl82–Cl83–Si52": 156, "Si49–Si52–Cl83": 61}, "bonded_neighbours_Å": {"Si49": "O81 1.62, Cl73 2.03, Cl83 2.70, Si41 2.38", "Si52": "Cl76 2.07, Cl83 2.64, Si43 2.37, Si44 2.37", "Cl82": "Cl83 2.14", "Cl83": "Cl82 2.14, Si52 2.64, Si49 2.70"}, "hirshfeld_charges_e": {"Si49": 0.26, "Si52": 0.1, "Cl82": -0.09, "Cl83": 0.03}, "gap_eV": {"r²SCAN+rVV10": 1.19, "HSE06-D3(BJ)": 1.71}, "dipole_e_Å": -0.77}, {"state": "the path's end", "is": "a minimum", "energy_eV": -2.37, "lengths_Å": {"Si49–Cl82": 2.06, "Si52–Cl83": 2.05, "Cl82–Cl83": 2.91, "Si49–Si52": 4.42}, "bonded_neighbours_Å": {"Si49": "O81 1.63, Cl82 2.06, Cl73 2.10, Si41 2.37", "Si52": "Cl76 2.04, Cl83 2.05, Si43 2.31, Si44 2.33", "Cl82": "Si49 2.06", "Cl83": "Si52 2.05"}, "hirshfeld_charges_e": {"Si49": 0.31, "Si52": 0.16, "Cl82": -0.09, "Cl83": -0.04}, "gap_eV": {"r²SCAN+rVV10": 1.67, "HSE06-D3(BJ)": 2.12}, "dipole_e_Å": -0.63}]}, "structures": {"about": "Positions in Å of the reacting groups and the atoms that hold them, with the vacuum along +z. The minima and saddles are r²SCAN+rVV10's. The slab is periodic in its plane, so two bonded atoms may be printed a cell apart.", "the path's start": "Si41 4.23 6.77 13.76; Si43 3.99 1.46 13.74; Si44 6.77 4.14 13.71; Si49 3.56 5.07 15.25; Si52 5.03 3.18 14.98; Cl73 3.63 5.60 17.23; Cl76 5.70 2.50 16.80; O81 1.99 4.77 14.91; Cl82 2.24 1.66 20.20; Cl83 2.86 3.18 19.05", "the saddle": "Si41 4.25 6.76 13.78; Si43 4.00 1.45 13.78; Si44 6.72 4.18 13.69; Si49 3.48 5.18 15.39; Si52 5.10 3.12 15.06; Cl73 3.33 6.23 17.13; Cl76 6.41 2.26 16.41; O81 1.98 4.84 14.88; Cl82 2.59 2.46 18.96; Cl83 3.37 3.07 17.06", "the path's end": "Si41 4.25 6.76 13.85; Si43 3.99 1.37 13.62; Si44 6.81 4.11 13.64; Si49 2.82 6.16 15.64; Si52 5.43 2.68 14.86; Cl73 2.63 8.22 16.02; Cl76 6.57 1.52 16.09; O81 1.67 5.29 14.90; Cl82 2.68 5.67 17.64; Cl83 4.28 3.71 16.21"}, "run_times": ["relaxations with the learned potential PET-MAD and D3(BJ) (81 atoms): 84 s on 8 vCPUs (AMD EPYC).", "search for the step's paths with the learned potential PET-MAD and D3(BJ), 2 runs (83 atoms): 1,786 to 3,584 s each on 16 vCPUs (AMD EPYC).", "starts for a second search with the learned potential PET-MAD and D3(BJ), 2 runs (83 atoms): 146 to 198 s each on 8 vCPUs (AMD EPYC, Intel Xeon).", "searches for saddles and their ends with a learned potential, and not DFT, 2 runs (83 atoms): 200 to 429 s each on one shared H100.", "search for the lowest product with the learned potential PET-MAD and D3(BJ) (83 atoms): 274 s on 16 vCPUs (AMD EPYC).", "single points of a molecule or a capped cluster in HSE06-D3(BJ), ωB97M-V, r²SCAN+rVV10, in a triple-zeta basis, in PySCF, 2 runs (2 to 19 atoms): 11 to 188 s each on 8 vCPUs (AMD EPYC, Intel Xeon).", "single points of a molecule or a capped cluster in HSE06-D3(BJ), ωB97M-V, r²SCAN+rVV10, in a triple-zeta basis, in PySCF, 6 runs (21 atoms): 137 to 252 s each on 16 vCPUs (AMD EPYC, Intel Xeon).", "search for open lines to the bond with the learned potential PET-MAD and D3(BJ) (83 atoms): 497 s on 16 vCPUs (AMD EPYC).", "first guesses at the step's saddles with the learned potential PET-MAD and D3(BJ) (83 atoms): 134 s on 16 vCPUs (Intel Xeon).", "relaxations with a learned potential, and not DFT (83 atoms): 53 s on one shared H100.", "checks of the proposed structures with the learned potential PET-MAD and D3(BJ) (83 atoms): 12 s on 8 vCPUs (Intel Xeon).", "search for an intact product with the learned potential PET-MAD and D3(BJ) (83 atoms): 316 s on 16 vCPUs (AMD EPYC)."]}